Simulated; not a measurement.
{"formula": "WMoSn", "space_group": "I4/mmm", "property": "relaxed structure and formation energy", "method": {"name": "r²SCAN", "program": "dft", "known_error": "On alloys and other crystals with few anions or none in our tests, it missed measured formation enthalpies by 0.05 eV per atom and volumes by 1.5% on average. Its competing phases and elements may have used any of our builds. Put on one zero, their energies agreed within 0.13 meV per atom in nine of ten, but about one magnetic run in fifty ended in another state."}, "notes": ["A learned potential took the relaxation's first steps, and DFT finished it. No distortion of lower symmetry was looked for, except any that an order of spins or orbitals brings, so the crystal may be unstable against one.", "The values with spin–orbit coupling rest on a further run, with no atom moved. All the others leave it out.", "The hull is built from a list of measured and predicted phases of these elements, in the same method. Most of those were relaxed by a learned potential and then loosely by DFT, which in a few left the potential's cell as it was.", "In our tests the cohesive energies of 22 transition metals missed by 0.4 eV per atom on average, and a compound carries its elements' errors in proportion.", "The states at the Fermi level are averaged over about 0.1 eV.", "The formation energy is relative to bcc W, bcc Mo and grey Sn.", "Our list of phases has no other structure of this formula, so none was compared.", "r²SCAN puts grey tin, the reference for Sn, about 0.1 eV per atom too far below white tin, the metal (against the real difference in Mehl et al., arXiv:2010.07168). So a metal's formation energy can be about 0.1 eV too high for each Sn atom, as our fit to measured intermetallics also finds, with a wide scatter. That changes its energy above the hull only where elemental Sn is a competing phase."], "values": {"formation_energy_eV_per_atom": 0.042, "energy_above_hull_meV_per_atom": 47, "cohesive_energy_eV_per_atom": 5.58, "band_gap_eV": 0.0, "states_at_fermi_level_per_eV_per_atom": 0.26, "unenhanced_sommerfeld_coefficient_mJ_per_K2_per_mol_of_atoms": 0.61, "density_g_per_cm3": 11.81, "volume_Å3_per_atom": 18.68, "magnetic_order": "none", "formation_energy_with_spin_orbit_eV_per_atom": 0.051, "band_gap_with_spin_orbit_eV": 0.0, "states_at_fermi_level_with_spin_orbit_per_eV_per_atom": 0.26, "dimensions_of_bonding": 3, "is_polar": false, "nearest_neighbours_Å": {"W–Mo": 2.68, "Sn–Sn": 2.85}, "neighbours": {"W": "5 Mo (4 at 2.68 and 1 at 3.08 Å), 8 W (4 at 2.79 and 4 at 3.20 Å) and 1 Sn at 3.24 Å", "Mo": "5 W (4 at 2.68 and 1 at 3.08 Å), 4 Sn at 2.89 Å and 4 Mo at 3.20 Å", "Sn": "5 Sn (1 at 2.85 and 4 at 3.20 Å), 4 Mo at 2.89 Å and 1 W at 3.24 Å"}, "lowest_mixture_of_other_formulas": [{"formula": "WMo", "space_group": "Pm-3m", "share_of_atoms": 0.667, "formation_energy_eV_per_atom": -0.008, "structure_is_from": "OQMD"}, {"formula": "Sn", "share_of_atoms": 0.333}], "energy_above_that_mixture_meV_per_atom": 47}, "structure": {"cell": {"a": 3.195, "c": 21.957}, "sites": [["W", "4e", 0, 0, 0.2126], ["Mo", "4e", 0, 0, 0.3529], ["Sn", "4e", 0, 0, 0.065]], "relaxed_in": "r²SCAN", "before_relaxation": {"source": "a calculated one from the Alexandria database", "space_group": "I4/mmm", "cell": {"a": 3.211, "c": 22.142}, "sites": [["W", "4e", 0, 0, 0.2128], ["Mo", "4e", 0, 0, 0.3524], ["Sn", "4e", 0, 0, 0.065]]}}, "notes_on_the_results": {"notes": ["No lower state came from starting with parallel spins.", "Its electrons could fill whole bands, but these overlap the next by at least 0.85 eV."]}, "run_times": {"relaxation_and_ground_state": ["The learned potential PET-MAD, first guess at the structure, which DFT may not use (6 atoms): 14 s on 4 vCPUs (AMD EPYC).", "r²SCAN single point, 5 runs (6 atoms): from 5 s (288 k-points, light settings) to 10 s (1,024 k-points) on 4 vCPUs (AMD EPYC), summing to 40 s.", "r²SCAN relaxation (6 atoms, 324 k-points, 7 steps): 14 s on 4 vCPUs (AMD EPYC).", "r²SCAN relaxation (6 atoms, 1,024 k-points, 6 steps): 12 s on 16 vCPUs (AMD EPYC).", "r²SCAN single point with band energies (6 atoms, 400 k-points, bands at 198 k-points): 15 s on 4 vCPUs (AMD EPYC).", "r²SCAN single point with density of states (6 atoms, 243 k-points, 1,944-point k-mesh for the density of states): 11 s on 4 vCPUs (AMD EPYC).", "r²SCAN+SOC single point with density of states (6 atoms, 243 k-points, 1,944-point k-mesh for the density of states): 11 s on 16 vCPUs (AMD EPYC).", "Together these used 12 vCPU-minutes."]}}